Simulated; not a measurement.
{"formula": "CsPuSe2", "space_group": "R-3m", "property": "refractive index and optical absorption", "method": {"name": "r²SCAN+rVV10 by independent particles, moved to HSE06's gap, without excitons, local fields, phonons or spin–orbit coupling", "program": "dft", "known_error": "We have no test on magnets, and in our tests on 54 other crystals with direct gaps over 1.2 eV, it missed the refractive index measured below the gap by 3% on average."}, "notes": ["Spin–orbit coupling, which is left out, splits a partly filled f shell, and may change the gap and this spectrum markedly.", "The onsets share the error of HSE06's gap. We have no test on such magnets, and in our tests on four magnetic dioxides of actinides HSE06 missed the measured gap by 0.3 eV on average.", "Coordinates of k are in the reciprocal axes of the conventional cell.", "The remaining notes are on the crystal's structure and ground state.", "A partly filled 5f shell has several states in r²SCAN, and a calculation can end in one that is up to 0.1 eV per atom above the lowest, with another gap and another ranking of the magnetic orders.", "r²SCAN puts the filled 5f levels of plutonium too high and the empty ones too low, so the real gap may be much wider than r²SCAN's.", "r²SCAN+rVV10 can choose the wrong magnetic order, or give one to a crystal that really has none."], "caution": "Some of these results are doubtful; see the notes after them.", "values": {"refractive_index_at_long_wavelengths": 2.27, "electronic_permittivity": 5.16, "refractive_index_at_589_nm": 2.49, "refractive_index_at_589_nm_by_polarisation": {"across c": 2.61, "along c": 2.24}, "birefringence_at_long_wavelengths": 0.212, "birefringence_at_589_nm": 0.407, "abbe_number": null, "onset_of_direct_absorption_at_1_per_μm_eV": 2.28, "onset_above_band_gap_eV": 0.72, "onset_of_direct_absorption_at_10_per_μm_eV": 2.64, "direct_absorption_at_589_nm_per_μm": 0, "efficiency_of_an_ideal_solar_cell_0.5_μm_thick_by_direct_absorption_percent": 10.4}, "structure": {"cell": {"a": 4.341, "c": 24.81}, "sites": [["Cs", "3a", 0, 0, 0], ["Pu", "3b", 0, 0, 0.5], ["Se", "6c", 0, 0, 0.2293]], "relaxed_in": "r²SCAN+rVV10", "starting_structure": "a calculated one from the Alexandria database"}, "ground_state": {"method": "r²SCAN+rVV10", "program": "dft", "energy_above_hull_meV_per_atom": 0, "magnetic_order": "ferromagnetic", "kind_of_order_is_decided_in_this_method": false}, "notes_on_the_results": {"notes": ["Every transition is moved up by 1.46 eV, which makes the least direct gap 2.27 eV, as in HSE06. The band gap in HSE06 is 1.56 eV, and without phonons nothing is absorbed between the two.", "The transition across r²SCAN+rVV10's least direct gap, at the zone-boundary point k = (0.5, 0, 0.5), is forbidden or nearly so: its Kane energy 2|p|²/m is under 0.01 eV. The first transition at that point whose mean Kane energy is 1 eV or more lies 2.93 eV higher.", "Some polarisation reaches 1 per μm at 2.27 eV, and at 2.51 eV all of them do, a spread of 0.24 eV. By axis, it is first reached at 2.27 eV across c and 2.51 eV along c.", "Up to 9 eV, the mean ε₂, smoothed by 0.1 eV, has peaks of 1.8 at 2.7 eV, 2.7 at 3.8 eV and 5.4 at 6.2 eV.", "The mean index rises by 0.1408 from 656 to 486 nm, for an Abbe number of 10.6, which doesn't count, since the crystal absorbs at or near those wavelengths.", "Sunlight (AM1.5G) offers 27.0 mA/cm² above the band gap of 1.56 eV, of which a film 500 nm thick on a mirror, with no reflection at its front, absorbs 9.2 by direct transitions. With only the radiative loss of a perfect absorber with that gap, a film's efficiency would be 10.4%. With so indirect a gap a real film also absorbs with a phonon's help, as silicon does, and could be far more efficient. That is as uncertain as the absorption near the edge.", "The shift exceeds the gap that it corrects, so the strength of the absorption near the edge is uncertain. Where that absorption is strong, the index is uncertain too, even at long wavelengths. In a magnet one shift for all transitions is crude, and those within an ion's own shell, which colour many such crystals, are missing. Its magnetic order, with its orbitals, has less symmetry than the given structure, and so adds to any difference between polarisations. Domains, or warmth, would average that part out. With Pu, spin–orbit coupling could lower the edge by anything from almost nothing to about 1.2 eV, and no value from this spectrum is corrected for that. If p, d or f levels of Pu form a band edge, spin–orbit coupling mixes them, which can brighten a weak or forbidden transition, though not one that parity forbids, and can shrink the spread between polarisations. r²SCAN+rVV10 misplaces the f levels of Pu, so the transitions from or to them are unreliable.", "The order of its spins splits polarisations that the given structure makes alike, so the spread of the onsets is unsure, and the birefringence may owe something to that order.", "The remaining notes are on the crystal's structure and ground state.", "The ground state's moments on plutonium are the spins alone, without the orbital moments that spin–orbit coupling brings. The real moments on plutonium, and their order, may be quite different, or they may vanish.", "The magnetic order is undecided, since the lowest states are too close to rank with confidence.", "A distortion to a lower symmetry strains the crystal by up to 0.9%, which is averaged out in the structure that is given."]}, "run_times": {"this_property": ["HSE06 single point with band energies, 2 runs (4 atoms, 64 k-points, bands at 6 k-points, spin-polarised): 2.4 to 15 min each on 16 vCPUs (Intel Xeon).", "PBEsol+U single point, 2 runs (4 atoms, 24 k-points, spin-polarised): 3 to 5 s each on 4 vCPUs (AMD EPYC).", "PBEsol+U search for the lowest filling of the orbitals (4 atoms, 24 k-points, spin-polarised, light settings): 22 s on 4 vCPUs (AMD EPYC).", "r²SCAN+rVV10 single point with independent-particle optics, 2 runs (4 atoms, 288 k-points, spin-polarised): 59 s (1 k-point for the optics, 20 empty bands) and 6.7 min (36 empty bands, k·p interpolation between the k-points) on 4 vCPUs (AMD EPYC).", "Together these used 5.1 vCPU-hours."]}}